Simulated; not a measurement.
{"formula": "Hf(SeO3)2", "space_group": "R3", "property": "band gap", "method": {"name": "HSE06, without phonons or spin–orbit coupling, but for the values that name the coupling", "program": "dft", "known_error": "In our tests on crystals other than halides to which it gave 4 to 6 eV, HSE06 missed 14 measured band gaps by 0.4 eV on average, nearly always too narrow, and 28 edges of absorption by as much, either way."}, "notes": ["HSE06's band edges were sought on its k-mesh, at points where the ground state's bands lie at or near their edges, and where its own levels pointed to a narrower gap. So a place that symmetry doesn't fix is usually taken from those bands, and is only rough.", "The change that spin–orbit coupling makes to the gap is from HSE06 made self-consistent with it.", "Coordinates of k are in the reciprocal axes of the conventional cell."], "structure": {"cell": {"a": 5.049, "c": 18.579}, "sites": [["Hf", "3a", 0, 0, 0], ["Se", "3a", 0, 0, 0.2266], ["Se", "3a", 0, 0, 0.4408], ["O", "9b", 0.048, 0.6998, 0.9327], ["O", "9b", 0.0491, 0.3477, 0.0679]], "relaxed_in": "r²SCAN+rVV10", "starting_structure": "a calculated one from the Alexandria database"}, "values": {"band_gap_eV": 5.23, "gap_type": "indirect", "valence_top_at": "zone-boundary point k = (0, 0, 1.5)", "conduction_bottom_at": "near k = (0.56, −0.29, 0.08)", "least_direct_gap_eV": 5.74, "least_direct_gap_at": "near k = (0.58, −0.29, 0.21)", "band_gap_with_spin_orbit_eV": 5.14, "least_direct_gap_with_spin_orbit_eV": 5.62}, "ground_state": {"method": "r²SCAN+rVV10", "program": "dft", "energy_above_hull_meV_per_atom": 45, "band_gap_eV": 4.16, "band_gap_with_spin_orbit_eV": 4.07, "magnetic_order": "none"}, "notes_on_the_results": {"notes": ["The remaining notes are on the crystal's structure and ground state.", "The crystal lies 45 meV per atom above another structure of this formula, one built by analogy with a form of TiSe₂O₆, in space group P2_1/c."]}, "run_times": {"this_property": ["HSE06 single point with band energies, 2 runs (9 atoms): 13 s (32 k-points, bands at 2 k-points) and 17 s (49 k-points, bands at 4 k-points) on 16 vCPUs (AMD EPYC).", "HSE06+SOC single point with band energies (9 atoms, 32 k-points, bands at 2 k-points): 96 s on 16 vCPUs (AMD EPYC).", "Together these used 34 vCPU-minutes."]}}